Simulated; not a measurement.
{"formula": "KCoF3", "space_group": "Pm-3m", "property": "relaxed structure and ground state", "method": {"name": "r²SCAN+D3", "program": "dft", "in_general": "The crystal is relaxed with density functional theory in a plane-wave PAW code, using r²SCAN+D3, with spin. That is r²SCAN, a meta-GGA functional, with the D3(BJ) correction for dispersion forces. DFT starts from a learned potential's guess (PET-MAD or PET-OMat) where that lies near the starting structure, and from the starting structure too where the guess goes far. A few collinear magnetic orders are tried wherever a moment survives, and the relaxation keeps the starting symmetry unless such an order lowers it. All this is at 0 K, for perfectly ordered crystals, without zero-point energy, spin–orbit coupling or a Hubbard U. D3 adds an attraction between pairs of atoms, whose strength goes by their elements and their numbers of neighbours. It is used with Becke–Johnson damping and without its three-body term. D4 has one, but its pair terms differ too, since they depend on charges and have other fitted numbers. In the binding between layers, chains or molecules, that difference outweighed the triples in about half of 38 crystals that we compared. For some elements the pairs' strength can change abruptly with the number of neighbours, which put steps of up to 75 meV per atom in the energies of their measured crystals as we scaled the cells. Such steps turned up with Cr, Mn, Fe, Co, Ni, Ge, Mo, Tc, Ru, Pd, In, Sn, W, Re, Tl and Pb, though seldom with some of them."}, "notes": ["The dispersion term of r²SCAN+D3 can change abruptly with an atom's number of neighbours. As we scaled measured crystals' cells, this put steps of up to 15 meV per atom in the energies of some with Co. We didn't check this crystal or its elements' references for such a step. One could make its cell and energy wrong."], "caution": "Some of these results are doubtful; see the notes after them.", "structure": {"cell": {"a": 4.038}, "sites": [["K", "1a", 0, 0, 0], ["Co", "1b", 0.5, 0.5, 0.5], ["F", "3c", 0, 0.5, 0.5]], "relaxed_in": "r²SCAN+D3", "starting_structure": "a measured one from the Crystallography Open Database", "before_relaxation": {"space_group": "Pm-3m", "cell": {"a": 4.071}, "sites": [["K", "1a", 0, 0, 0], ["Co", "1b", 0.5, 0.5, 0.5], ["F", "3c", 0, 0.5, 0.5]]}}, "values": {"volume_Å3_per_atom": 13.17, "density_g_per_cm3": 3.91, "formation_energy_eV_per_atom": -2.638, "band_gap_eV": 1.82, "least_direct_gap_eV": 1.82, "magnetic_order": "antiferromagnetic", "net_spin_moment_μB_per_formula_unit": 0.0, "largest_atomic_spin_moment_μB": 2.57}, "measured": ["Measured at an unlisted temperature: a = 4.071 Å (Knox, Acta Crystallographica 14, 583, 1961; COD 2310428). The relaxed volume is 2.4% smaller."], "notes_on_the_results": {"notes": ["Relaxed KCoF₃: space group Pm-3m, 5 atoms in the primitive cell, 13.17 Å³ per atom, 3.91 g/cm³", "Neighbours: K has 12 F at 2.86 Å [KF₁₂ cuboctahedron]. Co has 6 F at 2.02 Å [CoF₆ octahedron]. F has 2 Co at 2.02 Å (180° apart) and 4 K at 2.86 Å. The shortest K–Co distance is 3.50 Å.", "Formation energy: −2.638 eV per atom, from bcc K (space group Im-3m), ferromagnetic fcc Co (space group Fm-3m; r²SCAN+D3 puts this form 24 meV per atom lower than hcp Co) and F₂ molecules.", "Magnetism: antiferromagnetic, with no net moment. Spins are opposed in all of the Co–Co pairs at 4.04 Å and in none at 5.71 Å. The spins form alternating (111) layers, 2.3 Å apart. The pairs that F bridges at over 140° are Co–F–Co at 4.04 Å (180°), all opposed. The moments within atomic spheres, whose radii are about 0.4 of each atom's shortest bond and so grow with it, are Co ±2.57 μB.", "This is the lowest state found from 19 collinear starts. On one structure close to the final one, rougher runs with fewer k-points give the states these energies in meV per Co, by the share of Co–Co pairs that are opposed: this order (all at 4.04 Å), −477; 2/3 at 4.04 Å, −70; 1/3 at 4.04 Å, −55; parallel, 0. With the full k-points, this state lies 166 meV per Co below parallel spins. Its orbitals stay ordered only under a strain of 1.5%, more than they cause, so that was kept, and its energy is a little above its minimum. In the list, the states at −70, −55 and 0 are metals.", "The starting symmetry leaves electrons in a partly filled degenerate level, so strains that split it were tried too, and led to this state. Parallel spins weren't found with it split alike, so the difference between the two isn't a coupling of spins alone, and isn't counted as one.", "That distortion strains the crystal by up to 1.5%, which is averaged out in the structure above.", "Band gap (r²SCAN+D3): 1.82 eV, direct. That is in the zone of the magnetic cell, which is twice as large as the crystal's primitive cell and folds its bands."]}, "run_times": {"this_calculation": ["r²SCAN+D3 single point, 29 runs: from 2 s (5 atoms, 7×7×7 k-mesh, light settings) to 62 s (10 atoms, 648 k-points, spin-polarised) on 4 vCPUs (AMD EPYC), summing to 5.3 min.", "r²SCAN+D3 relaxation, 3 runs (spin-polarised): from 21 s (5 atoms, 9×9×9 k-mesh, 5 steps) to 38 s (5 atoms, 588 k-points, 7 steps) on 4 vCPUs (AMD EPYC), summing to 93 s.", "r²SCAN+D3 relaxation, 5 runs (spin-polarised): from 12 s (5 atoms, 1,296 k-points, 4 steps) to 74 s (10 atoms, 4×4×4 k-mesh, 20 steps) on 16 vCPUs (AMD EPYC), summing to 3.2 min.", "r²SCAN+D3 single point with band energies (10 atoms, 7×7×7 k-mesh, bands at 61 k-points, spin-polarised): 7 s on 16 vCPUs (AMD EPYC).", "r²SCAN+D3 single point with band energies (10 atoms, 7×7×7 k-mesh, bands at 26 k-points, spin-polarised): 20 s on 4 vCPUs (AMD EPYC).", "s-dftd3, D3 dispersion energies at several volumes (5 atoms): 1 s on 4 vCPUs (Intel Xeon).", "Together these used 82 vCPU-minutes."]}}